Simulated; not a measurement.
{"material": "amorphous Sc₀.₈Hf₀.₂O₁.₃₇N₀.₁₅ on GaN", "family": "amorphous insulators on GaN and silicon carbide", "design": {"channel": "GaN", "host": "Sc", "guest": "Hf", "share": 0.2, "nitrogen": 0.1}, "what": "one cell of amorphous Sc₀.₈Hf₀.₂O₁.₃₇N₀.₁₅", "formula": "Hf8Sc32N6O55", "method": "Quenched from the melt with the learned potential PET-MAD, which also gave the vibrations, and relaxed with its cell in r²SCAN (our DFT code). The gap with vibrations is from one snapshot, so its difference from the gap at rest is noisy. A gap is at Γ. It passes over one filled level for every 20 anions, and up to as many empty ones that are spread over fewer than ten atoms. The optical permittivity is from r²SCAN in VASP.", "check_against_measurements": {"summary": "Barriers for holes were compared with 18 photoemission values from three groups, mostly of simple oxides on GaN. A change of insulator within one group's values was 0.63 eV off, against 1.03 eV for predicting no change, but among the metal oxides alone it was hardly better than predicting no change. Barriers for electrons failed the same check (1.6 eV off, no better than no change), and oxynitrides, the interface's own dipole and the other properties are unchecked.", "properties": {"barrier for holes": {"bar": "missed, with an error in a change of 0.63 eV, where 0.5 was allowed and predicting no change gives 1.03", "least_change_taken_as_resolved": "0.65 eV"}}, "failed": {"barrier for electrons": "an error in a change of 1.63 eV, against a bar of 0.50 and 1.60 for predicting no change"}}, "known_limit": "Against 12 measured cases on GaN and SiC, ten of this method's conduction edges were within about 0.8 eV, as often high as low. MgO's was about 3 eV too low, and that of an oxide of Al and Ti 1.5 eV too high. So a change in the barrier for electrons between insulators was no better than predicting none.", "caveats": ["By our own rule, a cell is partly crystallised if its cations' strongest Bragg peak is over half a perfect crystal's. Glassy ones have 0.15 to 0.4 of it, and some lie between.", "The hybrid's gaps of these glasses can miss those of real films by about 2 eV either way. Silica's is 9.9 eV against a measured 8.9 (Afanas'ev and Stesmans, 2000), and MgO's barriers on GaN are 2.3 eV for holes and 0.1 for electrons, against a measured 1.2 and 2.8 (Supardan and colleagues, 2019)."], "quench_ps": 14.1, "partly_crystallised": false, "gap_ev": {"r2scan": 3.598, "hse06": 4.571, "dielectric_dependent_pbe0": 5.098, "dielectric_dependent_pbe0_with_vibrations": 5.106}, "cations": {"Hf": {"anions_around": 6.375, "median_bond_angstrom": 2.106}, "Sc": {"anions_around": 5.875, "median_bond_angstrom": 2.12}}, "largest_force_left_ev_angstrom": 0.049, "structure_from_learned_potential": {"lattice_angstrom": [[10.878, 0.0, 0.0], [0.0, 10.878, 0.0], [0.0, 0.0, 10.878]], "sites_fractional": [["O", 0.3094, 0.609, 0.0156], ["Sc", 0.5815, 0.1627, 0.147], ["Sc", 0.447, 0.7213, 0.9557], ["Sc", 0.3806, 0.271, 0.6189], ["O", 0.4993, 0.8804, 0.8474], ["O", 0.9358, 0.331, 0.2546], ["O", 0.1008, 0.9412, 0.0049], ["Sc", 0.7404, 0.773, 0.4235], ["Hf", 0.9177, 0.7133, 0.1624], ["Sc", 0.2583, 0.0095, 0.084], ["O", 0.7693, 0.6437, 0.2879], ["O", 0.5863, 0.7574, 0.0688], ["Sc", 0.0789, 0.213, 0.3048], ["Sc", 0.9277, 0.427, 0.8523], ["O", 0.8242, 0.6117, 0.0484], ["O", 0.2763, 0.5534, 0.254], ["O", 0.6985, 0.2101, 0.6347], ["O", 0.5663, 0.2127, 0.9713], ["Sc", 0.5734, 0.4854, 0.8191], ["N", 0.7898, 0.0303, 0.4391], ["Sc", 0.4813, 0.8841, 0.2039], ["Hf", 0.8267, 0.3199, 0.0883], ["O", 0.9158, 0.8284, 0.3351], ["O", 0.2924, 0.0843, 0.9215], ["O", 0.7512, 0.024, 0.8539], ["Sc", 0.0329, 0.687, 0.4507], ["O", 0.7414, 0.4806, 0.722], ["Sc", 0.6567, 0.59, 0.1308], ["O", 0.9687, 0.3375, 0.6915], ["Sc", 0.1284, 0.2822, 0.9866], ["N", 0.184, 0.5984, 0.5231], ["O", 0.213, 0.8654, 0.7962], ["Sc", 0.8085, 0.2074, 0.3475], ["O", 0.6477, 0.9387, 0.6245], ["O", 0.4348, 0.3652, 0.461], ["O", 0.1338, 0.4012, 0.8352], ["O", 0.4045, 0.0675, 0.2016], ["Sc", 0.6914, 0.8825, 0.9692], ["O", 0.2152, 0.1013, 0.6971], ["O", 0.9649, 0.8687, 0.8147], ["N", 0.4253, 0.3798, 0.7729], ["Sc", 0.0807, 0.2054, 0.5996], ["Sc", 0.3943, 0.4721, 0.1334], ["O", 0.9647, 0.0539, 0.2727], ["Sc", 0.2361, 0.7069, 0.1682], ["O", 0.9742, 0.0434, 0.6532], ["Hf", 0.9734, 0.9765, 0.4475], ["O", 0.011, 0.1489, 0.9166], ["O", 0.4097, 0.1055, 0.4902], ["Hf", 0.8221, 0.9348, 0.7029], ["O", 0.6089, 0.1844, 0.3441], ["N", 0.7853, 0.1517, 0.1504], ["Sc", 0.4068, 0.2367, 0.9004], ["O", 0.7302, 0.7774, 0.7863], ["O", 0.5208, 0.5514, 0.2531], ["O", 0.0768, 0.7078, 0.0664], ["O", 0.1258, 0.8502, 0.5129], ["O", 0.303, 0.8512, 0.3008], ["O", 0.1411, 0.0826, 0.4387], ["Sc", 0.2903, 0.4906, 0.8652], ["O", 0.3478, 0.8399, 0.0698], ["O", 0.6573, 0.6806, 0.5638], ["O", 0.5362, 0.5235, 0.9945], ["O", 0.4709, 0.3148, 0.2046], ["O", 0.4803, 0.6417, 0.7816], ["Sc", 0.8725, 0.4893, 0.3407], ["Sc", 0.2378, 0.7445, 0.6339], ["Sc", 0.2838, 0.9505, 0.4539], ["Sc", 0.9715, 0.0484, 0.0801], ["O", 0.6158, 0.983, 0.1105], ["Hf", 0.5529, 0.7853, 0.6794], ["Sc", 0.7647, 0.9711, 0.2423], ["O", 0.8473, 0.884, 0.0921], ["Hf", 0.8235, 0.639, 0.6656], ["O", 0.1968, 0.6269, 0.7734], ["Sc", 0.3876, 0.2074, 0.3338], ["O", 0.9542, 0.2342, 0.4693], ["O", 0.3026, 0.3533, 0.0058], ["Hf", 0.0896, 0.0121, 0.8189], ["Sc", 0.58, 0.4006, 0.3354], ["O", 0.987, 0.3872, 0.0228], ["Sc", 0.0803, 0.737, 0.8831], ["N", 0.3888, 0.8608, 0.6087], ["O", 0.744, 0.3772, 0.426], ["O", 0.6203, 0.8706, 0.3285], ["O", 0.4738, 0.1362, 0.7439], ["O", 0.7129, 0.4146, 0.1892], ["O", 0.9618, 0.6022, 0.7893], ["Sc", 0.2692, 0.4638, 0.4179], ["O", 0.0143, 0.6064, 0.286], ["O", 0.7761, 0.3221, 0.9041], ["O", 0.2078, 0.3455, 0.5805], ["Sc", 0.6723, 0.1841, 0.8198], ["Sc", 0.0978, 0.4923, 0.6551], ["Hf", 0.3657, 0.9848, 0.757], ["N", 0.9171, 0.5461, 0.528], ["O", 0.1336, 0.153, 0.1319], ["Sc", 0.8159, 0.3541, 0.5926], ["O", 0.879, 0.8045, 0.5704], ["O", 0.2321, 0.306, 0.3244], ["Sc", 0.618, 0.0845, 0.5119]]}, "structure_after_r2scan": {"lattice_angstrom": [[10.916, 0.251, -0.114], [0.251, 10.904, -0.338], [-0.114, -0.338, 10.743]], "sites_fractional": [["O", 0.3151, 0.6147, 0.0177], ["Sc", 0.5834, 0.1641, 0.1453], ["Sc", 0.451, 0.7188, 0.952], ["Sc", 0.3823, 0.2748, 0.6159], ["O", 0.5062, 0.8815, 0.8502], ["O", 0.9287, 0.3246, 0.2607], ["O", 0.1038, 0.9335, 0.9962], ["Sc", 0.7364, 0.7916, 0.4305], ["Hf", 0.9186, 0.6993, 0.1628], ["Sc", 0.2579, 0.014, 0.0787], ["O", 0.7667, 0.653, 0.2897], ["O", 0.5898, 0.7583, 0.0687], ["Sc", 0.0755, 0.2101, 0.3085], ["Sc", 0.9204, 0.4434, 0.8673], ["O", 0.8249, 0.5881, 0.0461], ["O", 0.2768, 0.5629, 0.255], ["O", 0.6935, 0.2027, 0.6345], ["O", 0.5653, 0.219, 0.9739], ["Sc", 0.5794, 0.4778, 0.822], ["N", 0.7951, 0.0286, 0.434], ["Sc", 0.4851, 0.8933, 0.1987], ["Hf", 0.821, 0.3158, 0.087], ["O", 0.9198, 0.826, 0.3296], ["O", 0.2861, 0.0943, 0.9217], ["O", 0.7497, 0.0231, 0.8527], ["Sc", 0.0268, 0.685, 0.4531], ["O", 0.7452, 0.4857, 0.7236], ["Sc", 0.6559, 0.591, 0.138], ["O", 0.9671, 0.3392, 0.7011], ["Sc", 0.127, 0.2806, 0.9886], ["N", 0.1791, 0.5958, 0.528], ["O", 0.2216, 0.8652, 0.7963], ["Sc", 0.8056, 0.207, 0.3472], ["O", 0.6548, 0.9243, 0.6049], ["O", 0.4295, 0.372, 0.4633], ["O", 0.1236, 0.4094, 0.8492], ["O", 0.4053, 0.0743, 0.1906], ["Sc", 0.6902, 0.8802, 0.9598], ["O", 0.2128, 0.0881, 0.6906], ["O", 0.9699, 0.8692, 0.8043], ["N", 0.4255, 0.3794, 0.7787], ["Sc", 0.0822, 0.2065, 0.606], ["Sc", 0.3989, 0.4781, 0.1336], ["O", 0.9684, 0.0476, 0.2667], ["Sc", 0.2442, 0.7184, 0.1698], ["O", 0.9721, 0.042, 0.6491], ["Hf", 0.981, 0.9785, 0.4416], ["O", 0.0091, 0.1446, 0.915], ["O", 0.4109, 0.1084, 0.4831], ["Hf", 0.826, 0.936, 0.6969], ["O", 0.609, 0.1874, 0.3429], ["N", 0.7856, 0.1478, 0.1445], ["Sc", 0.4048, 0.2394, 0.902], ["O", 0.7346, 0.7829, 0.7823], ["O", 0.5216, 0.5585, 0.2591], ["O", 0.0786, 0.7098, 0.0754], ["O", 0.1288, 0.8493, 0.5084], ["O", 0.3132, 0.8606, 0.2989], ["O", 0.1413, 0.0839, 0.4391], ["Sc", 0.2814, 0.4888, 0.8707], ["O", 0.3494, 0.8442, 0.0644], ["O", 0.6631, 0.6762, 0.5521], ["O", 0.5368, 0.5257, 0.9966], ["O", 0.4683, 0.321, 0.2089], ["O", 0.4995, 0.6408, 0.7755], ["Sc", 0.8644, 0.4881, 0.3472], ["Sc", 0.2417, 0.7429, 0.6343], ["Sc", 0.2865, 0.9545, 0.4609], ["Sc", 0.9691, 0.0432, 0.0741], ["O", 0.618, 0.9835, 0.1083], ["Hf", 0.5595, 0.7812, 0.6759], ["Sc", 0.7699, 0.9669, 0.2354], ["O", 0.8482, 0.871, 0.0827], ["Hf", 0.8243, 0.6355, 0.6638], ["O", 0.199, 0.6291, 0.777], ["Sc", 0.3881, 0.212, 0.3301], ["O", 0.9489, 0.2273, 0.4754], ["O", 0.2983, 0.3575, 0.0106], ["Hf", 0.0897, 0.0095, 0.809], ["Sc", 0.5758, 0.4077, 0.3444], ["O", 0.9798, 0.3785, 0.0313], ["Sc", 0.0857, 0.7472, 0.89], ["N", 0.3916, 0.8572, 0.6081], ["O", 0.7406, 0.3795, 0.4346], ["O", 0.6161, 0.8941, 0.3341], ["O", 0.4709, 0.1317, 0.7448], ["O", 0.7091, 0.4138, 0.1959], ["O", 0.9619, 0.6077, 0.7946], ["Sc", 0.2637, 0.4691, 0.4103], ["O", 0.0056, 0.5906, 0.2877], ["O", 0.765, 0.3289, 0.9006], ["O", 0.2056, 0.3401, 0.591], ["Sc", 0.667, 0.1823, 0.8194], ["Sc", 0.0905, 0.4948, 0.6595], ["Hf", 0.3679, 0.9836, 0.7615], ["N", 0.9273, 0.5393, 0.5313], ["O", 0.1268, 0.1503, 0.1313], ["Sc", 0.813, 0.3396, 0.6016], ["O", 0.8819, 0.7948, 0.568], ["O", 0.2252, 0.3047, 0.325], ["Sc", 0.6181, 0.0718, 0.496]]}, "run_times": ["r²SCAN and HSE06 on the channel's crystal in our DFT code (4 atoms): 11 s on 16 vCPUs (Intel Xeon).", "melt, quench and vibrations of the glass with PET-MAD, 6 runs (101 atoms): 1,634 to 2,618 s each on 4 vCPUs (AMD EPYC).", "r²SCAN relaxation of the glass in our DFT code, 6 runs (101 atoms): 165 to 549 s each on 16 vCPUs (Intel Xeon).", "levels of the glass in our DFT code, once with HSE06 and twice with dielectric-dependent PBE0, 6 runs (101 atoms): 316 to 961 s each on 16 vCPUs (Intel Xeon).", "melt and quench of the insulator on the channel with PET-MAD, 10 runs (290 atoms): 712 to 1,581 s each on 16 vCPUs (AMD EPYC, Intel Xeon).", "r²SCAN relaxation of the stack in our DFT code, 10 runs (380 atoms): 387 to 1,246 s each on 16 vCPUs (Intel Xeon)."]}